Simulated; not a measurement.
{"formula": "Ti2Te3Se", "space_group": "Pm", "property": "band gap", "method": {"name": "HSE06, without phonons or spin–orbit coupling, but for the values that name the coupling", "program": "dft", "known_error": "In our tests HSE06 closed several narrow gaps, of up to 0.3 eV, and an optical one of 0.75 eV. A zero can also be false where the real crystal has a lower symmetry."}, "notes": ["The calculation keeps the crystal's symmetry, so it could miss a gap that needs orbitals or charges to order, or atoms to pair."], "values": {"band_gap_eV": 0.0, "band_gap_with_spin_orbit_eV": 0.0}, "structure": {"cell": {"a": 6.444, "b": 3.71, "c": 6.584, "beta": 90.28}, "sites": [["Ti", "1a", 0, 0, 0], ["Ti", "1b", 0.4832, 0.5, 0.9938], ["Te", "1a", 0.3224, 0, 0.7235], ["Te", "1a", 0.6597, 0, 0.2505], ["Te", "1b", 0.8233, 0.5, 0.7342], ["Se", "1b", 0.1592, 0.5, 0.2133]], "relaxed_in": "r²SCAN+rVV10", "starting_structure": "a calculated one from the Open Quantum Materials Database"}, "ground_state": {"method": "r²SCAN+rVV10", "program": "dft", "energy_above_hull_meV_per_atom": 6, "band_gap_eV": 0.0, "band_gap_with_spin_orbit_eV": 0.0, "magnetic_order": "none"}, "notes_on_the_results": {"notes": ["When HSE06 is made self-consistent with spin–orbit coupling, there is still no gap."]}, "run_times": {"this_property": ["HSE06 single point with band energies (6 atoms, 96 k-points, bands at 5 k-points): 27 s on 16 vCPUs (AMD EPYC).", "HSE06 single point (6 atoms, 96 k-points): 23 s on 16 vCPUs (AMD EPYC).", "r²SCAN+SOC single point with band energies (6 atoms, 168 k-points, with a search for the band edges over many further k-points): 18 s on 16 vCPUs (AMD EPYC).", "HSE06+SOC single point with band energies (6 atoms, 96 k-points, bands at 1 k-point): 2.6 min on 16 vCPUs (AMD EPYC).", "r²SCAN single point, 2 runs (6 atoms): 7 s (54 k-points) and 32 s (560 k-points) on 4 vCPUs (AMD EPYC).", "r²SCAN single point with band energies (6 atoms, 270 k-points, bands at 386 k-points): 9 s on 16 vCPUs (AMD EPYC).", "Together these used 64 vCPU-minutes."]}}